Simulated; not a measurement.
{"formula": "Pt6CuGa2", "space_group": "P4_2/mnm", "property": "plasma frequency and Fermi velocity", "method": {"name": "r²SCAN", "program": "The DFT code and BoltzTraP2 26.3.1", "known_error": "In our tests on 28 metals, its plasma frequencies missed the measured ones by 13% in the median and were mostly too high, most of all in the magnets Fe and FeSn, at 1.7 and 2.6 times the measured."}, "notes": ["BoltzTraP2 interpolated the bands from 1296 irreducible k-points. The sums over the Fermi surface are at 300 K, without spin–orbit coupling. The plasma frequency is Drude's, unscreened. All electrons are taken to have one mean free path λ, which isn't calculated. Correlations that make electrons heavier are left out."], "structure": {"cell": {"a": 7.995, "c": 4.107}, "sites": [["Pt", "4f", 0.3646, 0.3646, 0], ["Pt", "8i", 0.0112, 0.3257, 0], ["Cu", "2a", 0, 0, 0], ["Ga", "4g", 0.3125, 0.6875, 0]], "relaxed_in": "r²SCAN", "starting_structure": "a calculated one from the Alexandria database"}, "values": {"plasma_frequency_eV": 3.96, "rms_fermi_velocity_1e5_m_per_s": 3.7, "resistivity_times_mean_free_path_1e-16_ohm_m2": 13.7, "lowest_plasma_frequency_eV": 3.85, "highest_plasma_frequency_eV": 4.01, "resistivity_times_mean_free_path_along_best_axis_1e-16_ohm_m2": 13.3, "resistivity_times_mean_free_path_along_worst_axis_1e-16_ohm_m2": 13.8}, "ground_state": {"method": "r²SCAN", "program": "dft", "energy_above_hull_meV_per_atom": 59, "magnetic_order": "none"}, "notes_on_the_results": {"notes": ["The plasma frequency is 4.01 eV in the ab plane and 3.85 along c, with a root mean square of 3.96. On their own k-mesh, these sums have 0.64 states per eV and atom at the Fermi level.", "The resistivity times λ is 13.8 × 10⁻¹⁶ Ω m² in the ab plane and 13.3 along c, with a harmonic mean of 13.7."]}, "run_times": {"this_property": ["r²SCAN single point with band energies, 10 runs (18 atoms, 160 k-points): from 14 s (bands at 42 k-points) to 1.7 min (bands at 320 k-points) on 16 vCPUs (Intel Xeon), summing to 9.3 min.", "BoltzTraP2, band interpolation and Boltzmann transport, 5 runs (18 atoms, 11 bands): from 5 s (42 irreducible k-points) to 18 s (1,296 irreducible k-points) on 4 vCPUs (AMD EPYC), summing to 42 s.", "Together these used 2.5 vCPU-hours."]}}